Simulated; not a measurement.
{"formula": "Co2Ga2Ge", "space_group": "P-3m1", "property": "surface energy and work function", "of": {"face": "(1 0 -1 0)", "terminations": ["Ge, with CoGa at 1.14 Å beneath it as cut", "CoGa, with CoGa at 1.14 Å beneath it as cut"]}, "method": {"name": "r²SCAN on a slab", "program": "dft", "known_error": "In our r²SCAN tests, work functions were 0.2 eV too low on average and up to 0.7 (37 faces of 16 crystals), and five elements' mean surface energies within 21% of measurement; compounds' are untested."}, "notes": ["The slab has no spin, so any moment that Co would take up at the face is left out.", "The surface stress is rough: in our test on one face of a metal, it went from 0.8 to 1.9 N/m with the mesh and the thickness.", "The slab's two sides differ, so its energy and stress are their means, and any pair of numbers is in the order of the terminations.", "The slab is bare and stoichiometric. A learned potential (PET-OMat) chose its cut and starting positions, from which r²SCAN relaxed it, with its middle held. A reconstruction may have been missed, and no other thickness was tried.", "The remaining notes are on the crystal's structure and ground state.", "r²SCAN puts the magnetic metals Cr, Fe and Co too low in energy beside many of their compounds, so one that has been made can seem unstable, most of all where that element is among its competing phases."], "values": {"mean_surface_energy_J_per_m2": 1.54, "work_function_eV": [4.6, 4.54], "mean_tensile_surface_stress_averaged_over_directions_N_per_m": 1.5, "outer_atoms_move_out_from_slab_middle_A": [{"Ge": -0.03}, {"Co": -0.17, "Ga": -0.03}]}, "structure": {"cell": {"a": 3.952, "c": 4.909}, "sites": [["Co", "2d", "1/3", "2/3", 0.137], ["Ga", "2d", "1/3", "2/3", 0.6334], ["Ge", "1a", 0, 0, 0]], "relaxed_in": "r²SCAN", "starting_structure": "a calculated one from the Alexandria database", "slab": {"atoms": 25, "thickness_A": 17.1, "surface_cell": {"a": 3.95, "b": 4.91, "gamma": 90.0}}}, "ground_state": {"method": "r²SCAN", "program": "dft", "energy_above_hull_meV_per_atom": 16, "magnetic_order": "none"}, "notes_on_the_results": {"notes": ["The cut breaks 15.5 Co–Ge (2.38 Å), 15.5 Ga–Ge (2.91 Å), 10.3 Co–Ga (2.54 Å), 5.2 Co–Co (2.65 Å) and 5.2 Ga–Ga (2.63 Å) bonds per nm², for the two new faces together.", "Another cut of this face gives 1.54 J/m²."]}, "run_times": {"this_property": ["The learned potential PET-OMat, first guess at the structure, which DFT may not use (5 atoms): 10 s on 4 vCPUs (AMD EPYC).", "The learned potential PET-OMat, screening and relaxations of candidate slabs, 3 runs (at most 112 atoms): from 30 s (1 face) to 3.2 min (12 faces) on 16 vCPUs (AMD EPYC), summing to 4.3 min.", "r²SCAN relaxation in a fixed cell, 2 runs (cell with vacuum): 38 s (30 atoms, 60 k-points, 4 steps) and 79 s (50 atoms, 36 k-points, 5 steps) on 16 vCPUs (AMD EPYC).", "r²SCAN relaxation in a fixed cell, 2 runs (cell with vacuum, 5 steps): 21 s (15 atoms, 100 k-points) and 4.2 min (25 atoms, 80 k-points) on 4 vCPUs.", "r²SCAN single point, 7 runs: from 13 s (5 atoms, 14×14×14 k-mesh) to 4.5 min (10 atoms, 1,539 k-points) on 4 vCPUs, summing to 14 min.", "r²SCAN single point (50 atoms, 81 k-points, cell with vacuum): 1.8 min on 16 vCPUs (AMD EPYC).", "Together these used 3.4 vCPU-hours.", "These runs were for 4 cuts of its faces together."]}}